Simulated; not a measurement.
{"formula": "RbK3Mn2F12", "space_group": "P-4m2", "property": "relaxed structure and formation energy", "method": {"name": "r²SCAN+U (U = 1.7 eV on Mn)", "program": "dft", "known_error": "On oxides and halides with a U in our tests, it missed measured formation enthalpies by 0.03 eV per atom and volumes by 1% on average. Its competing phases and elements may have used any of our builds. Put on one zero, their energies agreed within 0.13 meV per atom in nine of ten, but about one magnetic run in fifty ended in another state."}, "notes": ["A learned potential took the relaxation's first steps, and DFT finished it. No distortion of lower symmetry was looked for, except any that an order of spins or orbitals brings, so the crystal may be unstable against one.", "The hull is built from a list of measured and predicted phases of these elements, in the same method. Most of those were relaxed by a learned potential and then loosely by DFT, which in a few left the potential's cell as it was.", "The energies of the metals with a U, and of O₂, F₂ and Cl₂, each have a shift that is fitted to measured formation enthalpies.", "In our tests on fluorides of Cr and Co, the method favoured the metal's higher valence by about 0.2 eV per metal atom, which bears on the energy above the hull.", "A label such as K1 counts that element's sites, in the structure's order.", "The formation energy is relative to bcc Rb, bcc K, Mn's fitted energy and F₂'s fitted energy.", "Our list of phases has no other structure of this formula, so none was compared.", "The relaxed crystal is itself among the listed phases, one from the Materials Project.", "In our tests on five chlorides and bromides, the gap in r²SCAN with a U was up to 1.5 eV too narrow. We have tested no fluoride, whose gap may be several eV too narrow.", "r²SCAN+U can choose the wrong magnetic order, or give one to a crystal that really has none."], "caution": "Some of these results are doubtful; see the notes after them.", "values": {"formation_energy_eV_per_atom": -2.931, "energy_above_hull_meV_per_atom": 6, "band_gap_eV": 4.14, "density_g_per_cm3": 3.23, "volume_Å3_per_atom": 15.43, "magnetic_order": "antiferromagnetic", "kind_of_order_is_decided_in_this_method": false, "net_moment_μB_per_formula_unit": 0.0, "dimensions_of_bonding": 3, "is_polar": false, "nearest_neighbours_Å": {"Mn–F": 1.81, "K–F": 2.87, "Rb–F": 2.92}, "neighbours": {"Rb": "12 F (4 at 2.92 and 8 at 2.96 Å) [RbF₁₂ cuboctahedron]", "K1": "12 F (4 at 2.92 and 8 at 2.95 Å) [KF₁₂ cuboctahedron]", "K2 and K3": "12 F at 2.87 to 2.91 Å [KF₁₂ cuboctahedron]", "Mn": "6 F (5 at 1.81 and 1 at 1.82 Å) [MnF₆ octahedron]", "F1": "1 Mn at 1.82 Å, 2 Rb at 2.92 Å and 2 K at 2.92 Å", "F2": "1 Mn at 1.81 Å and 4 K at 2.91 Å", "F3": "1 Mn at 1.81 Å, 3 K (1 at 2.87, 1 at 2.88 and 1 at 2.95 Å) and 1 Rb at 2.96 Å"}, "shortest_distances_of_other_pairs_Å": {"K–Mn": 3.53, "Rb–Mn": 3.59}, "lowest_mixture_of_other_formulas": [{"formula": "K2MnF6", "space_group": "P6_3mc", "share_of_atoms": 0.75, "formation_energy_eV_per_atom": -2.936, "structure_is_from": "the Materials Project"}, {"formula": "Rb2MnF6", "space_group": "Fm-3m", "share_of_atoms": 0.25, "formation_energy_eV_per_atom": -2.939, "structure_is_from": "the Materials Project"}], "energy_above_that_mixture_meV_per_atom": 6}, "structure": {"cell": {"a": 5.815, "c": 8.214}, "sites": [["Rb", "1a", 0, 0, 0], ["K", "1b", 0.5, 0.5, 0], ["K", "1c", 0.5, 0.5, 0.5], ["K", "1d", 0, 0, 0.5], ["Mn", "2g", 0, 0.5, 0.2566], ["F", "2g", 0, 0.5, 0.0355], ["F", "2g", 0, 0.5, 0.4764], ["F", "8l", 0.2213, 0.2808, 0.2566]], "relaxed_in": "r²SCAN+U (U = 1.7 eV on Mn)", "before_relaxation": {"source": "a calculated one from the Materials Project", "space_group": "P-4m2", "cell": {"a": 5.985, "c": 8.461}, "sites": [["Rb", "1a", 0, 0, 0], ["K", "1b", 0.5, 0.5, 0], ["K", "1c", 0.5, 0.5, 0.5], ["K", "1d", 0, 0, 0.5], ["Mn", "2g", 0, 0.5, 0.251], ["F", "2g", 0, 0.5, 0.0328], ["F", "2g", 0, 0.5, 0.469], ["F", "8l", 0.2192, 0.2832, 0.2516]]}}, "notes_on_the_results": {"notes": ["The lowest orders that were compared lie within 1 meV per magnetic atom of each other, so in this method the crystal would order only below about 10 K, if at all, unless other pairs of spins couple more strongly.", "The magnetic order is undecided, since the lowest states are too close to rank with confidence.", "The gap depends on the order: in r²SCAN+U and on the same k-points, another state, with a net moment of 6.0 μB per formula unit, has a gap that is 0.09 eV narrower.", "Occupations of the d shells' natural orbitals, out of 1 for each spin, with U = 1.7 eV on Mn: Mn, majority 0.99 × 3, 0.41 × 2 and minority 0.30 × 2, 0.13 × 3.", "Whether the band gap is direct is left open, since the calculated cell is nearly 2 copies of a smaller one, whose bands it folds together."]}, "run_times": {"relaxation_and_ground_state": ["r²SCAN+U single point, 8 runs: from 7 s (18 atoms, 36 k-points, light settings) to 33 s (36 atoms, 18 k-points, spin-polarised, light settings) on 4 vCPUs, summing to 2.0 min.", "r²SCAN+U single point, 3 runs (spin-polarised): from 8 s to 25 s (both of those: 18 atoms, 150 k-points) on 16 vCPUs, summing to 51 s.", "r²SCAN+U relaxation (18 atoms, 36 k-points, spin-polarised, 5 steps): 7 s on 16 vCPUs (AMD EPYC).", "r²SCAN+U single point with band energies, 3 runs (18 atoms, 150 k-points, spin-polarised): from 16 s (bands at 39 k-points) to 40 s (bands at 105 k-points) on 16 vCPUs, summing to 81 s.", "Together these used 45 vCPU-minutes."]}}